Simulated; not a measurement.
{"formula": "ZnGa4As4S", "space_group": "R3m", "property": "dielectric response", "method": {"name": "r²SCAN perturbation theory, at 0 K", "program": "dft", "known_error": "In our tests against measurements, in r²SCAN, electronic permittivities of main-group and closed-shell compounds were typically 4% too high (65 crystals), and static ones under 20 were 4% off (85, mostly measured at room temperature)."}, "notes": ["In our tests on crystals that have gaps under 1.5 eV and no Pb or Bi, the electronic permittivity was up to 40% off.", "The indices and the reflectance, at normal incidence, hold well below the gap and above the vibrations, and the polarisability is by Clausius and Mossotti's relation. A single permittivity is a mean over directions, and the single index and the reflectance follow from the mean electronic permittivity. The principal indices are listed lowest first, and the birefringence is their spread.", "Tensors have x along a and y in the plane of a and b, and a Born tensor is that of the atom at its site's listed position, with a row for each direction of the field. An element's sites are numbered in the structure's order.", "The listed frequencies are harmonic, at Γ and transverse, with each degenerate set given once. Stability away from Γ wasn't calculated.", "The static permittivity is for a cell that keeps its shape, so it leaves out any part from a piezoelectric strain."], "caution": "Some of these results are doubtful; see the notes after them.", "structure": {"cell": {"a": 3.977, "c": 48.6}, "sites": [["Zn", "3a", 0, 0, 0], ["Ga", "3a", 0, 0, 0.1994], ["Ga", "3a", 0, 0, 0.3978], ["Ga", "3a", 0, 0, 0.6003], ["Ga", "3a", 0, 0, 0.7985], ["As", "3a", 0, 0, 0.1486], ["As", "3a", 0, 0, 0.5496], ["As", "3a", 0, 0, 0.7477], ["As", "3a", 0, 0, 0.9505], ["S", "3a", 0, 0, 0.3501]], "relaxed_in": "r²SCAN", "starting_structure": "a calculated one, made by putting other elements into a structure from the Materials Project or the Crystallography Open Database and relaxing it with the learned potential PET-OMat"}, "values": {"static_permittivity": 12.6, "electronic_permittivity": 10.1, "ionic_permittivity": 2.54, "refractive_index": 3.17, "principal_refractive_indices": [3.111, 3.206, 3.206], "birefringence": 0.095, "reflectance_below_the_gap": 0.271, "electronic_polarisability_Å3_per_formula_unit": 39.8, "static_permittivity_tensor": [[12.8, 0, 0], [0, 12.8, 0], [0, 0, 12.3]], "electronic_permittivity_tensor": [[10.3, 0, 0], [0, 10.3, 0], [0, 0, 9.68]], "born_charges_e": [{"site": "Zn", "mean": 2.15, "tensor": [[1.95, 0, 0], [0, 1.95, 0], [0, 0, 2.53]]}, {"site": "Ga1", "mean": 2.02, "tensor": [[2.07, 0, 0], [0, 2.07, 0], [0, 0, 1.91]]}, {"site": "Ga2", "mean": 2.48, "tensor": [[2.36, 0, 0], [0, 2.36, 0], [0, 0, 2.72]]}, {"site": "Ga3", "mean": 2.02, "tensor": [[2.08, 0, 0], [0, 2.08, 0], [0, 0, 1.92]]}, {"site": "Ga4", "mean": 2.05, "tensor": [[2.1, 0, 0], [0, 2.1, 0], [0, 0, 1.95]]}, {"site": "As1", "mean": -2.01, "tensor": [[-2.06, 0, 0], [0, -2.06, 0], [0, 0, -1.9]]}, {"site": "As2", "mean": -1.98, "tensor": [[-2.04, 0, 0], [0, -2.04, 0], [0, 0, -1.87]]}, {"site": "As3", "mean": -2.08, "tensor": [[-2.17, 0, 0], [0, -2.17, 0], [0, 0, -1.88]]}, {"site": "As4", "mean": -1.99, "tensor": [[-2.08, 0, 0], [0, -2.08, 0], [0, 0, -1.82]]}, {"site": "S", "mean": -2.66, "tensor": [[-2.21, 0, 0], [0, -2.21, 0], [0, 0, -3.57]]}], "infrared_active_frequencies_cm-1": [45, 49, 62, 65, 103, 112, 183, 198, 218, 243, 255, 265, 265, 266, 269, 273, 275, 344], "permittivity_that_each_adds": [0.0, 0.0, 0.0, 0.02, 0.02, 0.0, 0.02, 0.0, 0.61, 0.02, 0.21, 0.06, 0.36, 0.01, 0.09, 0.87, 0.0, 0.24], "other_optical_frequencies_cm-1": [], "highest_polar_longitudinal_frequency_cm-1": 360}, "ground_state": {"method": "r²SCAN", "program": "dft", "energy_above_hull_meV_per_atom": 22, "magnetic_order": "none"}, "notes_on_the_results": {"notes": ["The k-mesh may be coarse for the vibrations. It wasn't refined further, since a small error in their forces would change the static permittivity by under 4%.", "The least direct gap is only 1.04 eV in r²SCAN, whose gaps are usually too narrow, so the electronic permittivity and the figures that follow from it may be too large. In our tests r²SCAN's ε∞ was 7% above measurement in GaAs, but 29% in Cu₂O, whose band edge has d states.", "Of the 2.54 that the ions add to the mean permittivity, 0.87 comes from the vibration at 273 cm⁻¹ (kinetic energy 51% Ga and 48% As), 0.61 from that at 218 cm⁻¹ (75% S and 23% Zn) and 0.36 from that at 265 cm⁻¹ (50% Ga and 47% As). The polar vibrations' mean frequency, weighted by what each adds and taken over inverse squares, is 257 cm⁻¹. That leaves out those under 218 cm⁻¹, which together add only 0.07.", "The lowest optical vibration's kinetic energy is 50% As and 49% Ga, and the highest one's 73% S and 24% Ga.", "The remaining notes are on the crystal's structure and ground state.", "At its size, the gap in r²SCAN is typically 20 to 40% too narrow, by our tests, and can be under half the real one."]}, "run_times": {"this_property": ["r²SCAN DFPT Γ-point phonons, permittivity and Born charges with their ground state (10 atoms, 121 k-points, 484-point k-mesh for the density and further k-points of its own for the field's response): 3.0 min on 16 vCPUs (AMD EPYC)."]}}